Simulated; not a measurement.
{"formula": "KLiN2H4S2O6", "space_group": "P2_1", "property": "electric field gradients and quadrupole couplings", "method": {"name": "r²SCAN", "program": "dft", "known_error": "In our tests on 74 crystals, 83 quadrupole couplings of various elements lay typically 10% from the measured ones, and within 25% four times in five, though small ones can be far off."}, "notes": ["The gradients are for atoms at rest. Vzz is the tensor's principal value of largest size. A coupling is the size of eQVzz/h, for the isotope's tabulated quadrupole moment Q (Stone, IAEA, INDC(NDS)-0833, 2021). A site's number counts its element's sites in the structure's order.", "Our tests had no ²H, and no ¹⁴N in a molecule. Where water or a CH₃, NH₃ or NH₄ group turns, a measured coupling is an average, and can be far smaller.", "The remaining notes are on the crystal's structure and ground state.", "The gap in r²SCAN is typically 20 to 30% too narrow, by our tests."], "caution": "Some of these results are doubtful; see the notes after them.", "structure": {"cell": {"a": 5.18, "b": 8.461, "c": 8.836, "beta": 105.15}, "sites": [["K", "2a", 0.2039, 0, 0.0379], ["Li", "2a", 0.0979, 0.6892, 0.6581], ["N", "2a", 0.4128, 0.3092, 0.7375], ["N", "2a", 0.4462, 0.4518, 0.4266], ["H", "2a", 0.3268, 0.5476, 0.4291], ["H", "2a", 0.3569, 0.9827, 0.5408], ["H", "2a", 0.46, 0.3397, 0.6356], ["H", "2a", 0.4897, 0.2011, 0.7771], ["S", "2a", 0.0857, 0.308, 0.7055], ["S", "2a", 0.3608, 0.3701, 0.25], ["O", "2a", 0.0022, 0.4734, 0.6789], ["O", "2a", 0.0339, 0.7116, 0.4337], ["O", "2a", 0.0334, 0.243, 0.8465], ["O", "2a", 0.0777, 0.3307, 0.2264], ["O", "2a", 0.4033, 0.4822, 0.1333], ["O", "2a", 0.4727, 0.7288, 0.738]], "relaxed_in": "r²SCAN", "starting_structure": "a measured one from the Crystallography Open Database"}, "values": {"sites": {"K": {"Vzz_1e21_V_per_m2": -1.68, "asymmetry": 0.62, "isotope": "39K", "quadrupole_coupling_size_MHz": 2.45, "highest_NQR_line_MHz": 1.3}, "Li": {"Vzz_1e21_V_per_m2": 0.03, "asymmetry": 0.9, "isotope": "7Li", "quadrupole_coupling_size_MHz": 0.029, "highest_NQR_line_MHz": 0.016}, "N1": {"Vzz_1e21_V_per_m2": -8.89, "asymmetry": 0.42, "Vzz_axis": "at 68° to the line to its nearest atom, an H", "isotope": "14N", "quadrupole_coupling_size_MHz": 4.4, "highest_NQR_line_MHz": 3.76}, "N2": {"Vzz_1e21_V_per_m2": -8.95, "asymmetry": 0.36, "Vzz_axis": "at 68° to the line to its nearest atom, an H", "isotope": "14N", "quadrupole_coupling_size_MHz": 4.42, "highest_NQR_line_MHz": 3.71}, "H1": {"Vzz_1e21_V_per_m2": 3.21, "asymmetry": 0.15, "isotope": "2H", "quadrupole_coupling_size_MHz": 0.222, "highest_NQR_line_MHz": 0.175}, "H2": {"Vzz_1e21_V_per_m2": 3.44, "asymmetry": 0.15, "isotope": "2H", "quadrupole_coupling_size_MHz": 0.237, "highest_NQR_line_MHz": 0.187}, "H3": {"Vzz_1e21_V_per_m2": 3.1, "asymmetry": 0.15, "isotope": "2H", "quadrupole_coupling_size_MHz": 0.214, "highest_NQR_line_MHz": 0.169}, "H4": {"Vzz_1e21_V_per_m2": 3.21, "asymmetry": 0.15, "isotope": "2H", "quadrupole_coupling_size_MHz": 0.222, "highest_NQR_line_MHz": 0.175}, "S1": {"Vzz_1e21_V_per_m2": 1.89, "asymmetry": 0.97, "isotope": "33S", "quadrupole_coupling_size_MHz": 3.18, "highest_NQR_line_MHz": 1.82}, "S2": {"Vzz_1e21_V_per_m2": 2.64, "asymmetry": 0.3, "isotope": "33S", "quadrupole_coupling_size_MHz": 4.43, "highest_NQR_line_MHz": 2.25}, "O1": {"Vzz_1e21_V_per_m2": 13.1, "asymmetry": 0.14, "isotope": "17O", "quadrupole_coupling_size_MHz": 8.12, "highest_NQR_line_MHz": 2.42}, "O2": {"Vzz_1e21_V_per_m2": 13.1, "asymmetry": 0.1, "isotope": "17O", "quadrupole_coupling_size_MHz": 8.09, "highest_NQR_line_MHz": 2.42}, "O3": {"Vzz_1e21_V_per_m2": 12.6, "asymmetry": 0.16, "isotope": "17O", "quadrupole_coupling_size_MHz": 7.81, "highest_NQR_line_MHz": 2.33}, "O4": {"Vzz_1e21_V_per_m2": 13.1, "asymmetry": 0.12, "isotope": "17O", "quadrupole_coupling_size_MHz": 8.08, "highest_NQR_line_MHz": 2.42}, "O5": {"Vzz_1e21_V_per_m2": 12.8, "asymmetry": 0.1, "isotope": "17O", "quadrupole_coupling_size_MHz": 7.92, "highest_NQR_line_MHz": 2.37}, "O6": {"Vzz_1e21_V_per_m2": 13.0, "asymmetry": 0.2, "isotope": "17O", "quadrupole_coupling_size_MHz": 8.04, "highest_NQR_line_MHz": 2.39}}}, "ground_state": {"method": "r²SCAN", "program": "dft", "energy_above_hull_meV_per_atom": 74, "magnetic_order": "none"}, "notes_on_the_results": {"notes": ["By Löwdin's projections, N1's p orbital along the axis of Vzz holds 1.77 electrons, and the two across it 1.30 each on average; N2's p orbital along the axis of Vzz holds 1.76 electrons, and the two across it 1.29 each on average. These counts move charge from anions to cations, so they compare only between sites with like neighbours, and to about 0.03 electron. In our tests such counts followed large changes of a gradient, but not always those of about 10%.", "Where the asymmetry is near 1, Vzz's sign and axis say little."]}, "run_times": {"this_property": ["r²SCAN single point with electric field gradients (32 atoms, 120 k-points): 14 s on 16 vCPUs (AMD EPYC).", "r²SCAN single point (32 atoms, 120 k-points): 22 s on 16 vCPUs (AMD EPYC).", "Together these used 9.6 vCPU-minutes."]}}